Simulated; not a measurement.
{"formula": "Zr2C", "space_group": "Fd-3m", "property": "shifts of the vibrations at Γ with pressure", "method": {"name": "harmonic modes at Γ, from force constants by perturbation theory in r²SCAN, in cells with 2% less and more volume, with the shape and atoms relaxed", "program": "The DFT code, with our own scripts for the modes and their slopes", "known_error": "In our only test on a metal, Sb, the slope was nearly twice the measured one, while in 14 insulators without moments, half of 62 measured slopes, all under 10 cm⁻¹ per GPa, were met within 0.4."}, "notes": ["A Grüneisen parameter is −d ln ν/d ln V, and a slope is that times the frequency over the bulk modulus, both at zero pressure and 0 K.", "In our tests, two codes' Grüneisen parameters differed by up to 0.15 for lines above 170 cm⁻¹, and mostly by up to 0.4 for those from 90 to 150, and none under 90 was compared. For a line near 90 cm⁻¹ that pressure softens fast, they were −5.9 and −4.4.", "In our tests on 20 non-magnetic metals in r²SCAN, 1.5 times the k-points along each axis changed the highest line's Grüneisen parameter by 3% or less in 18, and by 10 and 14% in the other two.", "The k-points can move a metal's low modes far: in our tests a denser mesh raised one by half in one metal, and made a large imaginary one real in another."], "caution": "Some of these results are doubtful; see the notes after them.", "values": {"highest_mode_slope_cm-1_per_GPa": 4.9, "highest_mode_gruneisen_parameter": 1.08, "least_gruneisen_parameter_of_modes_from_50_cm-1": 0.6, "modes": [{"frequency_cm-1": 166, "symmetry": "T1g", "allowed_in": "neither Raman nor infrared", "gruneisen_parameter": 1.1, "slope_cm-1_per_GPa": 1.3, "kinetic_energy_and_motion": "Zr 100%"}, {"frequency_cm-1": 170, "symmetry": "T2u", "allowed_in": "neither Raman nor infrared", "gruneisen_parameter": 0.82, "slope_cm-1_per_GPa": 1.1, "kinetic_energy_and_motion": "Zr 96%"}, {"frequency_cm-1": 173, "symmetry": "T2g", "allowed_in": "Raman", "gruneisen_parameter": 0.97, "slope_cm-1_per_GPa": 1.2, "kinetic_energy_and_motion": "Zr 100%"}, {"frequency_cm-1": 184, "symmetry": "Eg", "allowed_in": "Raman", "gruneisen_parameter": 0.84, "slope_cm-1_per_GPa": 1.2, "kinetic_energy_and_motion": "Zr 100%"}, {"frequency_cm-1": 201, "symmetry": "T1u", "allowed_in": "infrared", "gruneisen_parameter": 0.6, "slope_cm-1_per_GPa": 0.9, "kinetic_energy_and_motion": "Zr 98%"}, {"frequency_cm-1": 202, "symmetry": "Eu", "allowed_in": "neither Raman nor infrared", "gruneisen_parameter": 1.19, "slope_cm-1_per_GPa": 1.8, "kinetic_energy_and_motion": "Zr 97%"}, {"frequency_cm-1": 244, "symmetry": "T2g", "allowed_in": "Raman", "gruneisen_parameter": 1.09, "slope_cm-1_per_GPa": 2.0, "kinetic_energy_and_motion": "Zr 100%"}, {"frequency_cm-1": 248, "symmetry": "A2u", "allowed_in": "neither Raman nor infrared", "gruneisen_parameter": 0.88, "slope_cm-1_per_GPa": 1.6, "kinetic_energy_and_motion": "Zr 98%"}, {"frequency_cm-1": 269, "symmetry": "A1g", "allowed_in": "Raman", "gruneisen_parameter": 0.84, "slope_cm-1_per_GPa": 1.7, "kinetic_energy_and_motion": "Zr 100%"}, {"frequency_cm-1": 512, "symmetry": "T2u", "allowed_in": "neither Raman nor infrared", "gruneisen_parameter": 1.21, "slope_cm-1_per_GPa": 4.6, "kinetic_energy_and_motion": "C 96%; stretches Zr–C"}, {"frequency_cm-1": 518, "symmetry": "T1u", "allowed_in": "infrared", "gruneisen_parameter": 1.05, "slope_cm-1_per_GPa": 4.1, "kinetic_energy_and_motion": "C 96%; stretches Zr–C"}, {"frequency_cm-1": 538, "symmetry": "Eu", "allowed_in": "neither Raman nor infrared", "gruneisen_parameter": 1.06, "slope_cm-1_per_GPa": 4.3, "kinetic_energy_and_motion": "C 97%; stretches Zr–C"}, {"frequency_cm-1": 604, "symmetry": "T1u", "allowed_in": "infrared", "gruneisen_parameter": 0.95, "slope_cm-1_per_GPa": 4.3, "kinetic_energy_and_motion": "C 96%; stretches Zr–C"}, {"frequency_cm-1": 608, "symmetry": "A2u", "allowed_in": "neither Raman nor infrared", "gruneisen_parameter": 1.08, "slope_cm-1_per_GPa": 4.9, "kinetic_energy_and_motion": "C 98%; stretches Zr–C"}], "bulk_modulus_GPa": 133}, "structure": {"origin_choice": 2, "cell": {"a": 9.428}, "sites": [["Zr", "32e", 0.2432, 0.2432, 0.2432], ["C", "16c", 0, 0, 0]], "relaxed_in": "r²SCAN", "starting_structure": "a calculated one from the Open Quantum Materials Database"}, "ground_state": {"method": "r²SCAN", "program": "dft", "energy_above_hull_meV_per_atom": 0, "magnetic_order": "none"}, "notes_on_the_results": {"notes": ["If it's really a metal, free electrons largely hide the infrared lines.", "A separate calculation of its harmonic spectrum, by frozen waves, found no imaginary mode at its own wavevectors."]}, "run_times": {"this_property": ["r²SCAN relaxation in a fixed cell, 3 runs (12 atoms, 432 k-points): from 3 s (1 step) to 9 s (3 steps) on 16 vCPUs (AMD EPYC), summing to 17 s.", "r²SCAN DFPT Γ-point phonons with their ground state, 3 runs (12 atoms, 432 k-points): 97 s to 4.6 min each on 16 vCPUs, summing to 8.0 min.", "Together these used 2.2 vCPU-hours."]}}